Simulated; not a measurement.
{"formula": "Bi2(SeO3)2(SeO4)", "space_group": "C2/c", "property": "core-level binding energy in X-ray photoemission", "of": {"line": "Se 3d5/2"}, "method": {"name": "HSE06 without the valence electrons' spin–orbit coupling, with a core electron taken out of one atom in a supercell of 60 atoms, and the valence electrons relaxed (ΔSCF)", "program": "dft", "known_error": "In our tests without moments, this calculation in HSE06 put 15 measured lines of elements past Ti too low by 0.4 to 2.8 eV, so only differences between one element's crystals should be set against measurements."}, "notes": ["The hole leaves the supercell charged. The DFT code adds 0.52 eV for its periodic images, with the electrons' permittivity of 3.7 to 4.4 that it gives in r²SCAN.", "Counted from the valence band's top, an energy tells as much of that top as of the atom's charge, and a spectrum that is counted from the Fermi level would lie higher.", "The sites of Se are numbered as the structure lists them, and a value without a site is the mean over its atoms.", "The energies are the calculation's own, with no measured line to set their scale. In the supercell, the DFT code's search for a lower state of the electrons was off. Satellites, vibrations and surfaces are left out.", "The remaining notes are on the crystal's structure and ground state.", "With spin–orbit coupling a gap in r²SCAN is usually too narrow, so it needn't be nearer the real one than the gap without."], "caution": "The crystal's structure or ground state is in some doubt; see the notes after the results.", "structure": {"cell": {"a": 15.994, "b": 7.568, "c": 8.089, "beta": 112.99}, "sites": [["Bi", "8f", 0.18, 0.1536, 0.1505], ["Se", "4e", 0, 0.8911, 0.25], ["Se", "8f", 0.1261, 0.4271, 0.4675], ["O", "8f", 0.0196, 0.2282, 0.9318], ["O", "8f", 0.0927, 0.0121, 0.305], ["O", "8f", 0.1294, 0.3747, 0.2654], ["O", "8f", 0.1914, 0.2711, 0.6112], ["O", "8f", 0.2053, 0.3995, 0.0185]], "relaxed_in": "r²SCAN", "starting_structure": "a measured one from the Crystallography Open Database"}, "values": {"binding_energy_from_the_valence_band_top_eV": 55.83, "binding_energy_from_the_valence_band_top_by_site_eV": {"Se1": 56.64, "Se2": 55.43}, "counted_from": "the valence band's top"}, "ground_state": {"method": "r²SCAN", "program": "dft", "energy_above_hull_meV_per_atom": 0, "magnetic_order": "none"}, "notes_on_the_results": {"notes": ["The same calculation in plain r²SCAN gives a mean of 57.29 eV. Part of that difference is the core's own, and alike in all of the element's crystals.", "The remaining notes are on the crystal's structure and ground state.", "The ground state's band edges weren't searched for again with spin–orbit coupling, so its gap with that may be too wide.", "Without spin–orbit coupling, a wide gap in r²SCAN of an oxide of Bi is typically within about 10% of the measured edge of absorption."]}, "run_times": {"this_property": ["HSE06 single point (30 atoms, 12 k-points): 23 s on 16 vCPUs (AMD EPYC).", "r²SCAN DFPT permittivity and Born charges with their ground state (30 atoms, 3×3×3 k-mesh, 3×3×3 k-mesh for the density and further k-points of its own for the field's response): 16 s on 16 vCPUs (AMD EPYC).", "pydefect, image-charge correction: 1 s on 4 vCPUs (AMD EPYC).", "HSE06 ΔSCF core-level binding energy from a ground state and a spin-polarised core-hole run, 2 runs (60 atoms, 6 k-points): 9.5 to 9.7 min each on 32 vCPUs (AMD EPYC).", "r²SCAN single point (30 atoms, 12 k-points): 9 s on 4 vCPUs (AMD EPYC).", "r²SCAN ΔSCF core-level binding energy from a ground state and a spin-polarised core-hole run, 2 runs (60 atoms, 6 k-points): 43 to 44 s each on 16 vCPUs (AMD EPYC).", "Together these used 11 vCPU-hours."]}}